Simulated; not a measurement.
{"series": "The ions of Ta(NEt2)ₙ, in the gas", "what_changes": "the number of NEt2 ligands, n", "about": "These values are gathered from the members' own records, and the series may have further members that aren't given here. A pair of members is compared in the methods that have both. The methods disagree on it if two put it in opposite orders, each by more than any stated margin, and it's otherwise too close to tell if one is within that margin. Signs are counted likewise. A percentage is null where the mean size is within the margin. Agreement between methods doesn't show that they're right.", "quantities": [{"quantity": "the vertical ionisation energy, in eV", "methods_and_checks": ["Single points in PySCF, in a triple-zeta basis with diffuse functions (quadruple zeta for CCSD(T)), on ωB97X-D3(BJ) structures, with a shared spin–orbit shift and, unless the value is vertical, zero-point energy. A member may never have been made. The check that follows covers only the members that are marked as within it. On 24 measured vertical ionisation energies of transition metals' compounds (d⁰ and d¹⁰ halides and oxides, metallocenes and two carbonyls), ωB97M-V is off by a mean of 0.22 eV (2.3%), which passes the limit of 5% that was set beforehand, as do its trends."], "members": [{"member": "Ta(NEt2)", "note": "The lowest state of Ta(NEt2)⁺ at the neutral's structure differs from the neutral's by more than one electron's orbital, so a spectrum's first strong band may be another's. In the reference determinant of B2GP-PLYP-D3(BJ), Ta(NEt2) is a mixture of spins (⟨S²⟩ is 2.19, against 2.00 for a pure triplet), which makes B2GP-PLYP-D3(BJ) less sure.", "ωB97M-V": 6.62, "PBE0-D3(BJ)": 6.3, "r²SCAN-D4": 6.33, "B2GP-PLYP-D3(BJ)": 6.44, "CCSD(T)": 6.58}, {"member": "Ta(NEt2)2", "ωB97M-V": 5.71, "PBE0-D3(BJ)": 5.42, "r²SCAN-D4": 5.37, "B2GP-PLYP-D3(BJ)": 5.54}, {"member": "Ta(NEt2)3", "ωB97M-V": 4.91, "PBE0-D3(BJ)": 4.68, "r²SCAN-D4": 4.61, "B2GP-PLYP-D3(BJ)": 4.75}], "agreement": {"margin": 0.05, "all methods": {"on_each_member's_sign": {"agree": 3, "disagree": 0}, "on_each_pair's_order": {"agree": 3, "disagree": 0}}, "PBE0-D3(BJ) against ωB97M-V": {"on_each_member's_sign": {"agree": 3, "disagree": 0}, "on_each_pair's_order": {"agree": 3, "disagree": 0}, "mean_difference": -0.28, "mean_absolute_difference_as_percent_of_the_mean_size": 4.9, "mean_absolute_difference_in_changes_between_members_as_percent_of_their_mean_size": 5.3}, "r²SCAN-D4 against ωB97M-V": {"on_each_member's_sign": {"agree": 3, "disagree": 0}, "on_each_pair's_order": {"agree": 3, "disagree": 0}, "mean_difference": -0.31, "mean_absolute_difference_as_percent_of_the_mean_size": 5.4, "mean_absolute_difference_in_changes_between_members_as_percent_of_their_mean_size": 2.9}, "B2GP-PLYP-D3(BJ) against ωB97M-V": {"on_each_member's_sign": {"agree": 3, "disagree": 0}, "on_each_pair's_order": {"agree": 3, "disagree": 0}, "mean_difference": -0.17, "mean_absolute_difference_as_percent_of_the_mean_size": 3.0, "mean_absolute_difference_in_changes_between_members_as_percent_of_their_mean_size": 1.2}}}, {"quantity": "the adiabatic ionisation energy, in eV", "methods_and_checks": ["Single points in PySCF, in a triple-zeta basis with diffuse functions (quadruple zeta for CCSD(T)), on ωB97X-D3(BJ) structures, with a shared spin–orbit shift and, unless the value is vertical, zero-point energy. A member may never have been made. Each ion has the lowest form that any start reached. Other isomers weren't searched for, and may lie lower. The check that follows covers only the members that are marked as within it. On 23 measured adiabatic ionisation energies of transition metals' compounds (small oxides, carbonyls, Cp compounds and three monofluorides), ωB97M-V is off by a mean of 0.22 eV (2.9%), which passes the limit of 5% that was set beforehand, as do its trends."], "members": [{"member": "Ta(NEt2)", "note": "Ta(NEt2)⁺ has 1 new Ta–H contact at a bonding distance (2.31 Å). So this value isn't comparable with an intact ion's. In the reference determinant of B2GP-PLYP-D3(BJ), Ta(NEt2) is a mixture of spins (⟨S²⟩ is 2.19, against 2.00 for a pure triplet), which makes B2GP-PLYP-D3(BJ) less sure. The doublet of Ta(NEt2)⁺ lies too close to its quartet to be sure of its spin.", "ωB97M-V": 6.45, "PBE0-D3(BJ)": 6.11, "r²SCAN-D4": 6.13, "B2GP-PLYP-D3(BJ)": 6.27, "CCSD(T)": 6.43}, {"member": "Ta(NEt2)2", "note": "Ta(NEt2)2⁺ has 2 new Ta–C contacts at a bonding distance (2.65 Å). So this value isn't comparable with an intact ion's. The triplet of Ta(NEt2)2⁺ lies too close to its singlet to be sure of its spin. In ωB97M-V, Ta(NEt2)2⁺ is a mixture of spins (⟨S²⟩ is 0.76, against 0.00 for a pure singlet), and no energy is corrected for that.", "ωB97M-V": 5.51, "PBE0-D3(BJ)": 5.38, "r²SCAN-D4": 5.4, "B2GP-PLYP-D3(BJ)": 5.49}, {"member": "Ta(NEt2)3", "ωB97M-V": 4.7, "PBE0-D3(BJ)": 4.48, "r²SCAN-D4": 4.42, "B2GP-PLYP-D3(BJ)": 4.55}], "agreement": {"margin": 0.05, "all methods": {"on_each_member's_sign": {"agree": 3, "disagree": 0}, "on_each_pair's_order": {"agree": 3, "disagree": 0}}, "PBE0-D3(BJ) against ωB97M-V": {"on_each_member's_sign": {"agree": 3, "disagree": 0}, "on_each_pair's_order": {"agree": 3, "disagree": 0}, "mean_difference": -0.23, "mean_absolute_difference_as_percent_of_the_mean_size": 4.1, "mean_absolute_difference_in_changes_between_members_as_percent_of_their_mean_size": 12.0}, "r²SCAN-D4 against ωB97M-V": {"on_each_member's_sign": {"agree": 3, "disagree": 0}, "on_each_pair's_order": {"agree": 3, "disagree": 0}, "mean_difference": -0.237, "mean_absolute_difference_as_percent_of_the_mean_size": 4.3, "mean_absolute_difference_in_changes_between_members_as_percent_of_their_mean_size": 12.0}, "B2GP-PLYP-D3(BJ) against ωB97M-V": {"on_each_member's_sign": {"agree": 3, "disagree": 0}, "on_each_pair's_order": {"agree": 3, "disagree": 0}, "mean_difference": -0.117, "mean_absolute_difference_as_percent_of_the_mean_size": 2.1, "mean_absolute_difference_in_changes_between_members_as_percent_of_their_mean_size": 9.1}}}, {"quantity": "the adiabatic electron affinity, in eV", "methods_and_checks": ["Single points in PySCF, in a triple-zeta basis with diffuse functions (quadruple zeta for CCSD(T)), on ωB97X-D3(BJ) structures, with a shared spin–orbit shift and, unless the value is vertical, zero-point energy. A member may never have been made. Each ion has the lowest form that any start reached. Other isomers weren't searched for, and may lie lower. The check that follows covers only the members that are marked as within it. On 36 measured adiabatic electron affinities of transition metals' compounds (mostly oxides and carbonyls, with only two halides), ωB97M-V is off by a mean of 0.20 eV (9.8%), which passes the limit of 12% that was set beforehand, as do its trends."], "members": [{"member": "Ta(NEt2)", "note": "In the reference determinant of B2GP-PLYP-D3(BJ), Ta(NEt2) is a mixture of spins (⟨S²⟩ is 2.19, against 2.00 for a pure triplet), which makes B2GP-PLYP-D3(BJ) less sure.", "ωB97M-V": 0.18, "PBE0-D3(BJ)": 0.28, "r²SCAN-D4": 0.22, "B2GP-PLYP-D3(BJ)": 0.1, "CCSD(T)": 0.29}, {"member": "Ta(NEt2)2", "note": "The methods disagree on the spin of Ta(NEt2)2⁻: the singlet is lower in r²SCAN-D4, by up to 0.03 eV. The relaxed Ta(NEt2)2⁻ is taken as the triplet in every method. In the reference determinant of B2GP-PLYP-D3(BJ), Ta(NEt2)2⁻ is a mixture of spins (⟨S²⟩ is 2.40, against 2.00 for a pure triplet), which makes B2GP-PLYP-D3(BJ) less sure.", "ωB97M-V": 0.09, "PBE0-D3(BJ)": 0.11, "r²SCAN-D4": 0.04, "B2GP-PLYP-D3(BJ)": -0.11}, {"member": "Ta(NEt2)3", "note": "In ωB97M-V the anion lies above the neutral and a free electron, so it's at best metastable. Ta(NEt2)3⁻ holds its electron so weakly that more diffuse functions might bind it markedly more. In the reference determinant of B2GP-PLYP-D3(BJ), Ta(NEt2)3⁻ is a mixture of spins (⟨S²⟩ is 1.63, against 0.75 for a pure doublet), which makes B2GP-PLYP-D3(BJ) less sure. Its own record has more doubts.", "ωB97M-V": -0.14, "PBE0-D3(BJ)": -0.03, "r²SCAN-D4": 0.03}]}, {"quantity": "the peak of the total cross section for ionisation by electrons, in Å²", "methods_and_checks": ["The binary-encounter-Bethe (BEB) model, on PySCF's Hartree–Fock orbitals with its threshold moved to DFT's ionisation energy, or on G₀W₀'s levels from ωB97X-D3(BJ). Both have core potentials beyond Ne. On 1 measured peak cross section of a transition metal's compound, BEB on Hartree–Fock's levels is off by 0.30 Å² (2.0%), but that is too few to judge."], "members": [{"member": "Ta(NEt2)", "note": "In the reference determinant of B2GP-PLYP-D3(BJ), Ta(NEt2) is a mixture of spins (⟨S²⟩ is 2.19, against 2.00 for a pure triplet), which makes B2GP-PLYP-D3(BJ) less sure.", "BEB on Hartree–Fock's levels": 19.1, "BEB on G₀W₀'s levels": 22.1}, {"member": "Ta(NEt2)2", "BEB on Hartree–Fock's levels": 31.5, "BEB on G₀W₀'s levels": 36.9}, {"member": "Ta(NEt2)3", "BEB on Hartree–Fock's levels": 45.2, "BEB on G₀W₀'s levels": 52.3}], "agreement": {"BEB on G₀W₀'s levels against BEB on Hartree–Fock's levels": {"on_each_member's_sign": {"agree": 3, "disagree": 0}, "on_each_pair's_order": {"agree": 3, "disagree": 0}, "mean_difference": 5.17, "mean_absolute_difference_as_percent_of_the_mean_size": 16.2, "mean_absolute_difference_in_changes_between_members_as_percent_of_their_mean_size": 15.7}}}, {"quantity": "the mean static electronic polarisability, in Å³", "methods_and_checks": ["ωB97M-V without its VV10 term, in PySCF, with all electrons in x2c-TZVPPall and diffuse functions. The polarisability is the electronic part alone, from the dipole in small static fields. The check that follows covers only the members that are marked as within it. On 16 measured polarisabilities (of hydrides, halides, three metallocenes and OsO4), ωB97M-V is off by a mean of 0.31 Å³ (3.6%), which passes the limit of 6% that was set beforehand, as do its trends."], "members": [{"member": "Ta(NEt2)", "note": "In the reference determinant of B2GP-PLYP-D3(BJ), Ta(NEt2) is a mixture of spins (⟨S²⟩ is 2.19, against 2.00 for a pure triplet), which makes B2GP-PLYP-D3(BJ) less sure.", "ωB97M-V": 21.0}, {"member": "Ta(NEt2)2", "ωB97M-V": 28.0}, {"member": "Ta(NEt2)3", "ωB97M-V": 35.0}]}]}